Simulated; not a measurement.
{"formula": "Ti3Cu3Ga2", "space_group": "Pmmm", "property": "magnetic ground state among collinear orders", "method": {"name": "r²SCAN", "program": "dft", "known_error": "On metals with no moment on V to Ni or in an f shell in our tests, it told rightly whether a magnet has a net moment or is an antiferromagnet in 4 of 7, gave moments to 7 of 18 that have no magnetic order, and made weak magnets' moments several times too large. Its competing phases and elements may have used any of our builds. Put on one zero, their energies agreed within 0.13 meV per atom in nine of ten, but about one magnetic run in fifty ended in another state."}, "notes": ["The moments are spins alone, and a site's is that within a sphere whose radius is about 0.4 of its atom's shortest bond.", "A label such as Ti1 counts that element's sites, in the structure's order.", "The polarisation is averaged over about 0.1 eV.", "r²SCAN can give a metal moments that are too large, or that the real one lacks, and can choose the wrong order."], "caution": "Some of these results are doubtful; see the notes after them.", "values": {"magnetic_order": "ferromagnetic", "kind_of_order_is_decided_in_this_method": false, "net_moment_μB_per_formula_unit": 1.69, "magnetisation_T": 0.17, "site_moments_μB": {"Ti1": 0.71, "Ti2": -0.12, "Ti3": 0.72, "Cu2": 0.03}, "spin_polarisation_at_fermi_level_percent": 2, "list_of_orders": [{"order": "parallel spins", "energy_meV_per_magnetic_atom": 0}, {"order": "spins opposed in none of the Ti1–Ti3 pairs at 2.83 Å, none of the Ti1–Ti1 pairs at 3.97 Å and all at 7.12 Å", "energy_meV_per_magnetic_atom": 3.5}, {"order": "spins opposed in 1/4 of the Ti1–Ti3 pairs at 2.83 Å, half of the Ti1–Ti1 pairs at 3.97 Å and none at 7.12 Å", "energy_meV_per_magnetic_atom": 10.4}]}, "structure": {"cell": {"a": 3.97, "b": 4.034, "c": 7.123}, "sites": [["Ti", "1a", 0, 0, 0], ["Ti", "1c", 0, 0, 0.5], ["Ti", "1f", 0.5, 0.5, 0], ["Cu", "1h", 0.5, 0.5, 0.5], ["Cu", "2r", 0, 0.5, 0.2649], ["Ga", "2s", 0.5, 0, 0.2622]], "relaxed_in": "r²SCAN", "starting_structure": "a calculated one from the Alexandria database"}, "ground_state": {"method": "r²SCAN", "program": "dft", "energy_above_hull_meV_per_atom": 80}, "notes_on_the_results": {"notes": ["By their coarse meshes of k-points, the list's energies can be several meV off.", "The magnetic order is undecided, since the lowest states are too close to rank with confidence. One of them has opposed spins and no net moment, and the values are for another.", "This is the lowest state found from 14 collinear starts. The list's distances and energies, per magnetic atom, are from rougher runs with fewer k-points, on the structure relaxed from parallel spins. With the full k-points, and relaxed only where that promised a gain, the best other state lies 2.0 meV per magnetic atom higher. The list leaves out further states, from +19.2 up. The atoms that count as magnetic here are 2/3 of the Ti."]}}